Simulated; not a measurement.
{"formula": "Gd2Si2O7", "space_group": "P2_1/c", "property": "shifts of the vibrations at Γ with pressure", "method": {"name": "harmonic modes at Γ, from force constants by displacements in r²SCAN, in cells with 2% less and more volume, with the shape and atoms relaxed, in the same magnetic order", "program": "The DFT code, with our own scripts for the modes and their slopes", "known_error": "We haven't tested a magnet's slopes against measurement, but in 14 insulators without moments, half of 62 measured slopes, all under 10 cm⁻¹ per GPa, were met within 0.4."}, "notes": ["A Grüneisen parameter is −d ln ν/d ln V, and a slope is that times the frequency over the bulk modulus, both at zero pressure and 0 K.", "In our tests, two codes' Grüneisen parameters differed by up to 0.15 for lines above 170 cm⁻¹, and mostly by up to 0.4 for those from 90 to 150, and none under 90 was compared. For a line near 90 cm⁻¹ that pressure softens fast, they were −5.9 and −4.4.", "Polar modes are taken at their transverse frequencies.", "The cell's angles change too, so the axes' changes needn't add up to the volume's.", "The remaining notes are on the crystal's structure and ground state.", "The measured crystal that matches it was made under high pressure, and may be only metastable at normal pressure.", "A real form can lie above another if it is made at high pressure or temperature. DFT can also misrank two forms, as r²SCAN puts rutile above anatase, and hcp Co above bcc.", "The gap in r²SCAN is typically 20 to 30% too narrow, by our tests.", "r²SCAN can choose the wrong magnetic order, or give one to a crystal that really has none."], "caution": "The crystal's structure or ground state is in some doubt; see the notes after the results.", "values": {"highest_mode_slope_cm-1_per_GPa": 5.0, "highest_mode_gruneisen_parameter": 0.53, "least_gruneisen_parameter_of_modes_from_50_cm-1": -0.3, "modes": [{"frequency_cm-1": 53, "symmetry": "Bu", "allowed_in": "infrared", "gruneisen_parameter": 1.9, "slope_cm-1_per_GPa": 0.9, "kinetic_energy_and_motion": "Gd 75%, O 16%"}, {"frequency_cm-1": 62, "symmetry": "Ag", "allowed_in": "Raman", "gruneisen_parameter": 1.2, "slope_cm-1_per_GPa": 0.7, "kinetic_energy_and_motion": "Gd 83%"}, {"frequency_cm-1": 66, "symmetry": "Au", "allowed_in": "infrared", "gruneisen_parameter": 1.5, "slope_cm-1_per_GPa": 0.9, "kinetic_energy_and_motion": "Gd 67%, O 22%"}, {"frequency_cm-1": 73, "symmetry": "Bg", "allowed_in": "Raman", "gruneisen_parameter": 2.0, "slope_cm-1_per_GPa": 1.3, "kinetic_energy_and_motion": "Gd 89%"}, {"frequency_cm-1": 77, "symmetry": "Bg", "allowed_in": "Raman", "gruneisen_parameter": 2.9, "slope_cm-1_per_GPa": 2.0, "kinetic_energy_and_motion": "Gd 80%"}, {"frequency_cm-1": 80, "symmetry": "Au", "allowed_in": "infrared", "gruneisen_parameter": -0.3, "slope_cm-1_per_GPa": -0.2, "kinetic_energy_and_motion": "Gd 86%"}, {"frequency_cm-1": 83, "symmetry": "Ag", "allowed_in": "Raman", "gruneisen_parameter": 0.6, "slope_cm-1_per_GPa": 0.4, "kinetic_energy_and_motion": "Gd 91%"}, {"frequency_cm-1": 96, "symmetry": "Au", "allowed_in": "infrared", "gruneisen_parameter": 2.0, "slope_cm-1_per_GPa": 1.7, "kinetic_energy_and_motion": "Gd 89%"}, {"frequency_cm-1": 97, "symmetry": "Ag", "allowed_in": "Raman", "gruneisen_parameter": 1.2, "slope_cm-1_per_GPa": 1.1, "kinetic_energy_and_motion": "Gd 81%"}, {"frequency_cm-1": 101, "symmetry": "Bg", "allowed_in": "Raman", "gruneisen_parameter": 0.5, "slope_cm-1_per_GPa": 0.4, "kinetic_energy_and_motion": "Gd 91%"}, {"frequency_cm-1": 106, "symmetry": "Bu", "allowed_in": "infrared", "gruneisen_parameter": 0.6, "slope_cm-1_per_GPa": 0.6, "kinetic_energy_and_motion": "Gd 90%"}, {"frequency_cm-1": 107, "symmetry": "Ag", "allowed_in": "Raman", "gruneisen_parameter": 2.1, "slope_cm-1_per_GPa": 2.1, "kinetic_energy_and_motion": "Gd 85%"}, {"frequency_cm-1": 118, "symmetry": "Bg", "allowed_in": "Raman", "gruneisen_parameter": 1.1, "slope_cm-1_per_GPa": 1.2, "kinetic_energy_and_motion": "Gd 90%"}, {"frequency_cm-1": 118, "symmetry": "Ag", "allowed_in": "Raman", "gruneisen_parameter": 2.2, "slope_cm-1_per_GPa": 2.4, "kinetic_energy_and_motion": "Gd 85%"}, {"frequency_cm-1": 121, "symmetry": "Au", "allowed_in": "infrared", "gruneisen_parameter": 1.9, "slope_cm-1_per_GPa": 2.1, "kinetic_energy_and_motion": "Gd 89%"}, {"frequency_cm-1": 126, "symmetry": "Bu", "allowed_in": "infrared", "gruneisen_parameter": 1.0, "slope_cm-1_per_GPa": 1.1, "kinetic_energy_and_motion": "Gd 84%"}, {"frequency_cm-1": 137, "symmetry": "Au", "allowed_in": "infrared", "gruneisen_parameter": 1.3, "slope_cm-1_per_GPa": 1.6, "kinetic_energy_and_motion": "Gd 90%"}, {"frequency_cm-1": 140, "symmetry": "Ag", "allowed_in": "Raman", "gruneisen_parameter": 1.7, "slope_cm-1_per_GPa": 2.2, "kinetic_energy_and_motion": "Gd 74%, O 19%"}, {"frequency_cm-1": 142, "symmetry": "Bg", "allowed_in": "Raman", "gruneisen_parameter": 1.4, "slope_cm-1_per_GPa": 1.8, "kinetic_energy_and_motion": "Gd 81%"}, {"frequency_cm-1": 146, "symmetry": "Bu", "allowed_in": "infrared", "gruneisen_parameter": 1.2, "slope_cm-1_per_GPa": 1.6, "kinetic_energy_and_motion": "Gd 86%"}, {"frequency_cm-1": 150, "symmetry": "Bg", "allowed_in": "Raman", "gruneisen_parameter": 1.3, "slope_cm-1_per_GPa": 1.8, "kinetic_energy_and_motion": "Gd 85%"}, {"frequency_cm-1": 167, "symmetry": "Au", "allowed_in": "infrared", "gruneisen_parameter": 1.0, "slope_cm-1_per_GPa": 1.5, "kinetic_energy_and_motion": "O 47%, Gd 34%, Si 19%; shifts Si₂O₇ groups"}, {"frequency_cm-1": 170, "symmetry": "Bg", "allowed_in": "Raman", "gruneisen_parameter": 1.4, "slope_cm-1_per_GPa": 2.2, "kinetic_energy_and_motion": "O 71%, Si 18%"}, {"frequency_cm-1": 171, "symmetry": "Ag", "allowed_in": "Raman", "gruneisen_parameter": 1.84, "slope_cm-1_per_GPa": 2.9, "kinetic_energy_and_motion": "O 60%, Gd 29%"}, {"frequency_cm-1": 183, "symmetry": "Bu", "allowed_in": "infrared", "gruneisen_parameter": 1.66, "slope_cm-1_per_GPa": 2.8, "kinetic_energy_and_motion": "O 63%, Gd 24%"}, {"frequency_cm-1": 184, "symmetry": "Au", "allowed_in": "infrared", "gruneisen_parameter": 1.36, "slope_cm-1_per_GPa": 2.3, "kinetic_energy_and_motion": "O 60%, Gd 28%; stretches Gd–O"}, {"frequency_cm-1": 185, "symmetry": "Bu", "allowed_in": "infrared", "gruneisen_parameter": 1.16, "slope_cm-1_per_GPa": 2.0, "kinetic_energy_and_motion": "O 58%, Gd 24%, Si 18%"}, {"frequency_cm-1": 191, "symmetry": "Bu", "allowed_in": "infrared", "gruneisen_parameter": 2.0, "slope_cm-1_per_GPa": 3.5, "kinetic_energy_and_motion": "O 50%, Gd 35%, Si 15%; stretches Gd–O"}, {"frequency_cm-1": 193, "symmetry": "Ag", "allowed_in": "Raman", "gruneisen_parameter": 2.19, "slope_cm-1_per_GPa": 3.9, "kinetic_energy_and_motion": "O 64%, Gd 23%; stretches Gd–O"}, {"frequency_cm-1": 197, "symmetry": "Bg", "allowed_in": "Raman", "gruneisen_parameter": 1.58, "slope_cm-1_per_GPa": 2.9, "kinetic_energy_and_motion": "O 64%, Si 20%, Gd 16%; stretches Gd–O"}, {"frequency_cm-1": 208, "symmetry": "Au", "allowed_in": "infrared", "gruneisen_parameter": 1.03, "slope_cm-1_per_GPa": 2.0, "kinetic_energy_and_motion": "O 74%, Si 21%"}, {"frequency_cm-1": 208, "symmetry": "Ag", "allowed_in": "Raman", "gruneisen_parameter": 2.12, "slope_cm-1_per_GPa": 4.0, "kinetic_energy_and_motion": "O 56%, Si 29%; shifts Si₂O₇ groups"}, {"frequency_cm-1": 213, "symmetry": "Bg", "allowed_in": "Raman", "gruneisen_parameter": 1.99, "slope_cm-1_per_GPa": 3.9, "kinetic_energy_and_motion": "O 69%, Si 23%; shifts Si₂O₇ groups"}, {"frequency_cm-1": 219, "symmetry": "Au", "allowed_in": "infrared", "gruneisen_parameter": 1.49, "slope_cm-1_per_GPa": 3.0, "kinetic_energy_and_motion": "O 67%, Si 23%; stretches Gd–O"}, {"frequency_cm-1": 222, "symmetry": "Bu", "allowed_in": "infrared", "gruneisen_parameter": 1.47, "slope_cm-1_per_GPa": 3.0, "kinetic_energy_and_motion": "O 78%"}, {"frequency_cm-1": 232, "symmetry": "Ag", "allowed_in": "Raman", "gruneisen_parameter": 1.34, "slope_cm-1_per_GPa": 2.8, "kinetic_energy_and_motion": "O 68%, Si 23%"}, {"frequency_cm-1": 238, "symmetry": "Bg", "allowed_in": "Raman", "gruneisen_parameter": 1.85, "slope_cm-1_per_GPa": 4.0, "kinetic_energy_and_motion": "O 71%, Si 22%"}, {"frequency_cm-1": 241, "symmetry": "Ag", "allowed_in": "Raman", "gruneisen_parameter": 1.77, "slope_cm-1_per_GPa": 3.9, "kinetic_energy_and_motion": "O 74%, Si 19%; stretches Gd–O"}, {"frequency_cm-1": 243, "symmetry": "Bu", "allowed_in": "infrared", "gruneisen_parameter": 1.81, "slope_cm-1_per_GPa": 4.0, "kinetic_energy_and_motion": "O 63%, Gd 21%, Si 16%; turns Si₂O₇ groups"}, {"frequency_cm-1": 251, "symmetry": "Au", "allowed_in": "infrared", "gruneisen_parameter": 1.4, "slope_cm-1_per_GPa": 3.2, "kinetic_energy_and_motion": "O 83%; bends Si₂O₇ groups"}, {"frequency_cm-1": 252, "symmetry": "Bg", "allowed_in": "Raman", "gruneisen_parameter": 1.21, "slope_cm-1_per_GPa": 2.8, "kinetic_energy_and_motion": "O 77%, Si 17%"}, {"frequency_cm-1": 254, "symmetry": "Bu", "allowed_in": "infrared", "gruneisen_parameter": 1.56, "slope_cm-1_per_GPa": 3.6, "kinetic_energy_and_motion": "O 83%, Si 15%; turns Si₂O₇ groups"}, {"frequency_cm-1": 254, "symmetry": "Au", "allowed_in": "infrared", "gruneisen_parameter": 1.43, "slope_cm-1_per_GPa": 3.3, "kinetic_energy_and_motion": "O 76%; turns Si₂O₇ groups"}, {"frequency_cm-1": 256, "symmetry": "Ag", "allowed_in": "Raman", "gruneisen_parameter": 1.34, "slope_cm-1_per_GPa": 3.1, "kinetic_energy_and_motion": "O 84%; bends Si₂O₇ groups"}, {"frequency_cm-1": 260, "symmetry": "Bu", "allowed_in": "infrared", "gruneisen_parameter": 1.82, "slope_cm-1_per_GPa": 4.3, "kinetic_energy_and_motion": "O 86%; bends Si₂O₇ groups"}, {"frequency_cm-1": 272, "symmetry": "Bg", "allowed_in": "Raman", "gruneisen_parameter": 1.11, "slope_cm-1_per_GPa": 2.8, "kinetic_energy_and_motion": "O 87%; stretches Gd–O"}, {"frequency_cm-1": 273, "symmetry": "Au", "allowed_in": "infrared", "gruneisen_parameter": 1.69, "slope_cm-1_per_GPa": 4.2, "kinetic_energy_and_motion": "O 92%; stretches Gd–O"}, {"frequency_cm-1": 280, "symmetry": "Bg", "allowed_in": "Raman", "gruneisen_parameter": 1.56, "slope_cm-1_per_GPa": 4.0, "kinetic_energy_and_motion": "O 68%, Si 23%; bends Si₂O₇ groups"}, {"frequency_cm-1": 280, "symmetry": "Au", "allowed_in": "infrared", "gruneisen_parameter": 1.77, "slope_cm-1_per_GPa": 4.5, "kinetic_energy_and_motion": "O 82%, Si 17%; bends Si₂O₇ groups"}, {"frequency_cm-1": 282, "symmetry": "Ag", "allowed_in": "Raman", "gruneisen_parameter": 1.33, "slope_cm-1_per_GPa": 3.4, "kinetic_energy_and_motion": "O 79%, Si 19%"}, {"frequency_cm-1": 286, "symmetry": "Ag", "allowed_in": "Raman", "gruneisen_parameter": 1.42, "slope_cm-1_per_GPa": 3.7, "kinetic_energy_and_motion": "O 91%; turns Si₂O₇ groups"}, {"frequency_cm-1": 292, "symmetry": "Bg", "allowed_in": "Raman", "gruneisen_parameter": 1.54, "slope_cm-1_per_GPa": 4.1, "kinetic_energy_and_motion": "O 83%; stretches Gd–O"}, {"frequency_cm-1": 300, "symmetry": "Bu", "allowed_in": "infrared", "gruneisen_parameter": 1.44, "slope_cm-1_per_GPa": 4.0, "kinetic_energy_and_motion": "O 80%, Si 18%; turns Si₂O₇ groups"}, {"frequency_cm-1": 303, "symmetry": "Bg", "allowed_in": "Raman", "gruneisen_parameter": 1.27, "slope_cm-1_per_GPa": 3.5, "kinetic_energy_and_motion": "O 82%, Si 15%; bends Si₂O₇ groups"}, {"frequency_cm-1": 315, "symmetry": "Au", "allowed_in": "infrared", "gruneisen_parameter": 0.97, "slope_cm-1_per_GPa": 2.8, "kinetic_energy_and_motion": "O 81%, Si 17%; stretches Gd–O"}, {"frequency_cm-1": 316, "symmetry": "Bu", "allowed_in": "infrared", "gruneisen_parameter": 0.63, "slope_cm-1_per_GPa": 1.8, "kinetic_energy_and_motion": "O 85%; bends Si₂O₇ groups"}, {"frequency_cm-1": 324, "symmetry": "Ag", "allowed_in": "Raman", "gruneisen_parameter": 1.14, "slope_cm-1_per_GPa": 3.4, "kinetic_energy_and_motion": "O 90%; bends Si₂O₇ groups"}, {"frequency_cm-1": 329, "symmetry": "Bu", "allowed_in": "infrared", "gruneisen_parameter": 0.52, "slope_cm-1_per_GPa": 1.6, "kinetic_energy_and_motion": "O 91%; bends Si₂O₇ groups"}, {"frequency_cm-1": 348, "symmetry": "Bg", "allowed_in": "Raman", "gruneisen_parameter": 1.07, "slope_cm-1_per_GPa": 3.4, "kinetic_energy_and_motion": "O 88%; bends Si₂O₇ groups"}, {"frequency_cm-1": 351, "symmetry": "Ag", "allowed_in": "Raman", "gruneisen_parameter": 0.51, "slope_cm-1_per_GPa": 1.6, "kinetic_energy_and_motion": "O 86%; bends Si₂O₇ groups"}, {"frequency_cm-1": 356, "symmetry": "Au", "allowed_in": "infrared", "gruneisen_parameter": 0.41, "slope_cm-1_per_GPa": 1.3, "kinetic_energy_and_motion": "O 86%; bends Si₂O₇ groups"}, {"frequency_cm-1": 363, "symmetry": "Au", "allowed_in": "infrared", "gruneisen_parameter": 1.12, "slope_cm-1_per_GPa": 3.7, "kinetic_energy_and_motion": "O 91%; bends Si₂O₇ groups"}, {"frequency_cm-1": 365, "symmetry": "Bg", "allowed_in": "Raman", "gruneisen_parameter": 0.59, "slope_cm-1_per_GPa": 2.0, "kinetic_energy_and_motion": "O 88%; bends Si₂O₇ groups"}, {"frequency_cm-1": 371, "symmetry": "Ag", "allowed_in": "Raman", "gruneisen_parameter": 0.65, "slope_cm-1_per_GPa": 2.2, "kinetic_energy_and_motion": "O 83%, Si 16%; bends Si₂O₇ groups"}, {"frequency_cm-1": 372, "symmetry": "Bu", "allowed_in": "infrared", "gruneisen_parameter": 1.04, "slope_cm-1_per_GPa": 3.5, "kinetic_energy_and_motion": "O 94%; bends Si₂O₇ groups"}, {"frequency_cm-1": 373, "symmetry": "Ag", "allowed_in": "Raman", "gruneisen_parameter": 0.85, "slope_cm-1_per_GPa": 2.9, "kinetic_energy_and_motion": "O 93%; bends Si₂O₇ groups"}, {"frequency_cm-1": 381, "symmetry": "Au", "allowed_in": "infrared", "gruneisen_parameter": 0.61, "slope_cm-1_per_GPa": 2.1, "kinetic_energy_and_motion": "O 83%; bends Si₂O₇ groups"}, {"frequency_cm-1": 382, "symmetry": "Bu", "allowed_in": "infrared", "gruneisen_parameter": 0.91, "slope_cm-1_per_GPa": 3.2, "kinetic_energy_and_motion": "O 87%; bends Si₂O₇ groups"}, {"frequency_cm-1": 394, "symmetry": "Bg", "allowed_in": "Raman", "gruneisen_parameter": 0.64, "slope_cm-1_per_GPa": 2.3, "kinetic_energy_and_motion": "O 88%; bends Si₂O₇ groups"}, {"frequency_cm-1": 416, "symmetry": "Ag", "allowed_in": "Raman", "gruneisen_parameter": 0.86, "slope_cm-1_per_GPa": 3.3, "kinetic_energy_and_motion": "O 98%; bends Si₂O₇ groups"}, {"frequency_cm-1": 428, "symmetry": "Au", "allowed_in": "infrared", "gruneisen_parameter": 0.5, "slope_cm-1_per_GPa": 1.9, "kinetic_energy_and_motion": "O 88%; bends Si₂O₇ groups"}, {"frequency_cm-1": 430, "symmetry": "Bg", "allowed_in": "Raman", "gruneisen_parameter": 0.61, "slope_cm-1_per_GPa": 2.4, "kinetic_energy_and_motion": "O 83%, Si 16%; bends Si₂O₇ groups"}, {"frequency_cm-1": 432, "symmetry": "Bu", "allowed_in": "infrared", "gruneisen_parameter": 0.14, "slope_cm-1_per_GPa": 0.6, "kinetic_energy_and_motion": "O 77%, Si 23%; bends Si₂O₇ groups"}, {"frequency_cm-1": 437, "symmetry": "Ag", "allowed_in": "Raman", "gruneisen_parameter": 0.34, "slope_cm-1_per_GPa": 1.4, "kinetic_energy_and_motion": "O 75%, Si 24%; bends Si₂O₇ groups"}, {"frequency_cm-1": 439, "symmetry": "Au", "allowed_in": "infrared", "gruneisen_parameter": 0.46, "slope_cm-1_per_GPa": 1.9, "kinetic_energy_and_motion": "O 82%, Si 17%; bends Si₂O₇ groups"}, {"frequency_cm-1": 459, "symmetry": "Bg", "allowed_in": "Raman", "gruneisen_parameter": 0.86, "slope_cm-1_per_GPa": 3.6, "kinetic_energy_and_motion": "O 90%; bends Si₂O₇ groups"}, {"frequency_cm-1": 466, "symmetry": "Ag", "allowed_in": "Raman", "gruneisen_parameter": 0.45, "slope_cm-1_per_GPa": 1.9, "kinetic_energy_and_motion": "O 80%, Si 19%; bends Si₂O₇ groups"}, {"frequency_cm-1": 469, "symmetry": "Bu", "allowed_in": "infrared", "gruneisen_parameter": 0.53, "slope_cm-1_per_GPa": 2.3, "kinetic_energy_and_motion": "O 81%, Si 18%; bends Si₂O₇ groups"}, {"frequency_cm-1": 470, "symmetry": "Au", "allowed_in": "infrared", "gruneisen_parameter": 0.66, "slope_cm-1_per_GPa": 2.9, "kinetic_energy_and_motion": "O 82%, Si 17%; bends Si₂O₇ groups"}, {"frequency_cm-1": 481, "symmetry": "Bu", "allowed_in": "infrared", "gruneisen_parameter": 0.34, "slope_cm-1_per_GPa": 1.5, "kinetic_energy_and_motion": "O 76%, Si 24%; bends Si₂O₇ groups"}, {"frequency_cm-1": 489, "symmetry": "Bg", "allowed_in": "Raman", "gruneisen_parameter": 0.37, "slope_cm-1_per_GPa": 1.7, "kinetic_energy_and_motion": "O 71%, Si 28%; bends Si₂O₇ groups"}, {"frequency_cm-1": 494, "symmetry": "Bu", "allowed_in": "infrared", "gruneisen_parameter": 0.62, "slope_cm-1_per_GPa": 2.8, "kinetic_energy_and_motion": "O 90%; bends Si₂O₇ groups"}, {"frequency_cm-1": 495, "symmetry": "Bg", "allowed_in": "Raman", "gruneisen_parameter": 0.5, "slope_cm-1_per_GPa": 2.3, "kinetic_energy_and_motion": "O 89%; bends Si₂O₇ groups"}, {"frequency_cm-1": 495, "symmetry": "Au", "allowed_in": "infrared", "gruneisen_parameter": 0.15, "slope_cm-1_per_GPa": 0.7, "kinetic_energy_and_motion": "O 72%, Si 28%; bends Si₂O₇ groups"}, {"frequency_cm-1": 505, "symmetry": "Bu", "allowed_in": "infrared", "gruneisen_parameter": 0.37, "slope_cm-1_per_GPa": 1.7, "kinetic_energy_and_motion": "O 75%, Si 24%; bends Si₂O₇ groups"}, {"frequency_cm-1": 509, "symmetry": "Ag", "allowed_in": "Raman", "gruneisen_parameter": 0.53, "slope_cm-1_per_GPa": 2.5, "kinetic_energy_and_motion": "O 81%, Si 18%; bends Si₂O₇ groups"}, {"frequency_cm-1": 513, "symmetry": "Au", "allowed_in": "infrared", "gruneisen_parameter": 0.35, "slope_cm-1_per_GPa": 1.6, "kinetic_energy_and_motion": "O 85%; bends Si₂O₇ groups"}, {"frequency_cm-1": 521, "symmetry": "Ag", "allowed_in": "Raman", "gruneisen_parameter": 0.46, "slope_cm-1_per_GPa": 2.2, "kinetic_energy_and_motion": "O 76%, Si 23%; bends Si₂O₇ groups"}, {"frequency_cm-1": 530, "symmetry": "Bu", "allowed_in": "infrared", "gruneisen_parameter": 0.4, "slope_cm-1_per_GPa": 1.9, "kinetic_energy_and_motion": "O 77%, Si 22%; bends Si₂O₇ groups"}, {"frequency_cm-1": 533, "symmetry": "Bg", "allowed_in": "Raman", "gruneisen_parameter": 0.2, "slope_cm-1_per_GPa": 1.0, "kinetic_energy_and_motion": "O 77%, Si 22%; bends Si₂O₇ groups"}, {"frequency_cm-1": 540, "symmetry": "Bg", "allowed_in": "Raman", "gruneisen_parameter": 0.51, "slope_cm-1_per_GPa": 2.5, "kinetic_energy_and_motion": "O 81%, Si 18%; bends Si₂O₇ groups"}, {"frequency_cm-1": 544, "symmetry": "Ag", "allowed_in": "Raman", "gruneisen_parameter": 0.4, "slope_cm-1_per_GPa": 2.0, "kinetic_energy_and_motion": "O 75%, Si 24%; bends Si₂O₇ groups"}, {"frequency_cm-1": 554, "symmetry": "Bu", "allowed_in": "infrared", "gruneisen_parameter": 0.51, "slope_cm-1_per_GPa": 2.6, "kinetic_energy_and_motion": "O 80%, Si 20%; bends Si₂O₇ groups"}, {"frequency_cm-1": 554, "symmetry": "Au", "allowed_in": "infrared", "gruneisen_parameter": 0.47, "slope_cm-1_per_GPa": 2.4, "kinetic_energy_and_motion": "O 81%, Si 19%; bends Si₂O₇ groups"}, {"frequency_cm-1": 570, "symmetry": "Ag", "allowed_in": "Raman", "gruneisen_parameter": 0.34, "slope_cm-1_per_GPa": 1.8, "kinetic_energy_and_motion": "O 86%; bends Si₂O₇ groups"}, {"frequency_cm-1": 570, "symmetry": "Bg", "allowed_in": "Raman", "gruneisen_parameter": 0.44, "slope_cm-1_per_GPa": 2.3, "kinetic_energy_and_motion": "O 83%, Si 17%; bends Si₂O₇ groups"}, {"frequency_cm-1": 571, "symmetry": "Au", "allowed_in": "infrared", "gruneisen_parameter": 0.46, "slope_cm-1_per_GPa": 2.4, "kinetic_energy_and_motion": "O 81%, Si 17%; bends Si₂O₇ groups"}, {"frequency_cm-1": 727, "symmetry": "Ag", "allowed_in": "Raman", "gruneisen_parameter": 0.55, "slope_cm-1_per_GPa": 3.6, "kinetic_energy_and_motion": "O 68%, Si 32%; stretches Si–O symmetrically"}, {"frequency_cm-1": 728, "symmetry": "Bu", "allowed_in": "infrared", "gruneisen_parameter": 0.55, "slope_cm-1_per_GPa": 3.7, "kinetic_energy_and_motion": "O 64%, Si 35%; stretches Si–O symmetrically"}, {"frequency_cm-1": 732, "symmetry": "Au", "allowed_in": "infrared", "gruneisen_parameter": 0.59, "slope_cm-1_per_GPa": 4.0, "kinetic_energy_and_motion": "O 66%, Si 34%; stretches Si–O symmetrically"}, {"frequency_cm-1": 733, "symmetry": "Bg", "allowed_in": "Raman", "gruneisen_parameter": 0.53, "slope_cm-1_per_GPa": 3.5, "kinetic_energy_and_motion": "O 68%, Si 32%; stretches Si–O symmetrically"}, {"frequency_cm-1": 841, "symmetry": "Ag", "allowed_in": "Raman", "gruneisen_parameter": 0.62, "slope_cm-1_per_GPa": 4.8, "kinetic_energy_and_motion": "O 84%, Si 16%; stretches Si–O"}, {"frequency_cm-1": 841, "symmetry": "Bg", "allowed_in": "Raman", "gruneisen_parameter": 0.57, "slope_cm-1_per_GPa": 4.4, "kinetic_energy_and_motion": "O 87%; stretches Si–O"}, {"frequency_cm-1": 843, "symmetry": "Bu", "allowed_in": "infrared", "gruneisen_parameter": 0.59, "slope_cm-1_per_GPa": 4.5, "kinetic_energy_and_motion": "O 85%; stretches Si–O"}, {"frequency_cm-1": 845, "symmetry": "Au", "allowed_in": "infrared", "gruneisen_parameter": 0.66, "slope_cm-1_per_GPa": 5.1, "kinetic_energy_and_motion": "O 82%, Si 18%; stretches Si–O"}, {"frequency_cm-1": 871, "symmetry": "Bu", "allowed_in": "infrared", "gruneisen_parameter": 0.55, "slope_cm-1_per_GPa": 4.4, "kinetic_energy_and_motion": "O 65%, Si 35%; stretches Si–O"}, {"frequency_cm-1": 873, "symmetry": "Au", "allowed_in": "infrared", "gruneisen_parameter": 0.42, "slope_cm-1_per_GPa": 3.3, "kinetic_energy_and_motion": "O 64%, Si 36%; stretches Si–O"}, {"frequency_cm-1": 895, "symmetry": "Bg", "allowed_in": "Raman", "gruneisen_parameter": 0.52, "slope_cm-1_per_GPa": 4.3, "kinetic_energy_and_motion": "O 63%, Si 37%; stretches Si–O antisymmetrically"}, {"frequency_cm-1": 896, "symmetry": "Ag", "allowed_in": "Raman", "gruneisen_parameter": 0.27, "slope_cm-1_per_GPa": 2.2, "kinetic_energy_and_motion": "O 60%, Si 40%; stretches Si–O antisymmetrically"}, {"frequency_cm-1": 904, "symmetry": "Ag", "allowed_in": "Raman", "gruneisen_parameter": 0.63, "slope_cm-1_per_GPa": 5.2, "kinetic_energy_and_motion": "O 63%, Si 37%; stretches Si–O antisymmetrically"}, {"frequency_cm-1": 904, "symmetry": "Bu", "allowed_in": "infrared", "gruneisen_parameter": 0.43, "slope_cm-1_per_GPa": 3.5, "kinetic_energy_and_motion": "O 67%, Si 33%; stretches Si–O"}, {"frequency_cm-1": 904, "symmetry": "Au", "allowed_in": "infrared", "gruneisen_parameter": 0.38, "slope_cm-1_per_GPa": 3.1, "kinetic_energy_and_motion": "O 70%, Si 30%; stretches Si–O antisymmetrically"}, {"frequency_cm-1": 910, "symmetry": "Bg", "allowed_in": "Raman", "gruneisen_parameter": 0.45, "slope_cm-1_per_GPa": 3.8, "kinetic_energy_and_motion": "O 58%, Si 41%; stretches Si–O antisymmetrically"}, {"frequency_cm-1": 920, "symmetry": "Au", "allowed_in": "infrared", "gruneisen_parameter": 0.28, "slope_cm-1_per_GPa": 2.4, "kinetic_energy_and_motion": "O 68%, Si 32%; stretches Si–O"}, {"frequency_cm-1": 926, "symmetry": "Bu", "allowed_in": "infrared", "gruneisen_parameter": 0.18, "slope_cm-1_per_GPa": 1.6, "kinetic_energy_and_motion": "O 58%, Si 42%; stretches Si–O antisymmetrically"}, {"frequency_cm-1": 934, "symmetry": "Ag", "allowed_in": "Raman", "gruneisen_parameter": 0.44, "slope_cm-1_per_GPa": 3.7, "kinetic_energy_and_motion": "O 65%, Si 35%; stretches Si–O"}, {"frequency_cm-1": 939, "symmetry": "Bg", "allowed_in": "Raman", "gruneisen_parameter": 0.46, "slope_cm-1_per_GPa": 4.0, "kinetic_energy_and_motion": "O 68%, Si 32%; stretches Si–O"}, {"frequency_cm-1": 943, "symmetry": "Ag", "allowed_in": "Raman", "gruneisen_parameter": 0.33, "slope_cm-1_per_GPa": 2.8, "kinetic_energy_and_motion": "O 81%, Si 19%; stretches Si–O antisymmetrically"}, {"frequency_cm-1": 945, "symmetry": "Bu", "allowed_in": "infrared", "gruneisen_parameter": 0.41, "slope_cm-1_per_GPa": 3.5, "kinetic_energy_and_motion": "O 80%, Si 20%; stretches Si–O antisymmetrically"}, {"frequency_cm-1": 946, "symmetry": "Bg", "allowed_in": "Raman", "gruneisen_parameter": 0.33, "slope_cm-1_per_GPa": 2.8, "kinetic_energy_and_motion": "O 77%, Si 23%; stretches Si–O antisymmetrically"}, {"frequency_cm-1": 961, "symmetry": "Au", "allowed_in": "infrared", "gruneisen_parameter": 0.42, "slope_cm-1_per_GPa": 3.7, "kinetic_energy_and_motion": "O 63%, Si 37%; stretches Si–O antisymmetrically"}, {"frequency_cm-1": 963, "symmetry": "Ag", "allowed_in": "Raman", "gruneisen_parameter": 0.45, "slope_cm-1_per_GPa": 4.0, "kinetic_energy_and_motion": "O 56%, Si 44%; stretches Si–O antisymmetrically"}, {"frequency_cm-1": 977, "symmetry": "Au", "allowed_in": "infrared", "gruneisen_parameter": 0.5, "slope_cm-1_per_GPa": 4.5, "kinetic_energy_and_motion": "O 59%, Si 41%; stretches Si–O antisymmetrically"}, {"frequency_cm-1": 983, "symmetry": "Ag", "allowed_in": "Raman", "gruneisen_parameter": 0.58, "slope_cm-1_per_GPa": 5.2, "kinetic_energy_and_motion": "O 54%, Si 46%; stretches Si–O antisymmetrically"}, {"frequency_cm-1": 983, "symmetry": "Bu", "allowed_in": "infrared", "gruneisen_parameter": 0.56, "slope_cm-1_per_GPa": 5.0, "kinetic_energy_and_motion": "O 56%, Si 44%; stretches Si–O antisymmetrically"}, {"frequency_cm-1": 985, "symmetry": "Bg", "allowed_in": "Raman", "gruneisen_parameter": 0.51, "slope_cm-1_per_GPa": 4.6, "kinetic_energy_and_motion": "O 57%, Si 43%; stretches Si–O antisymmetrically"}, {"frequency_cm-1": 1000, "symmetry": "Bu", "allowed_in": "infrared", "gruneisen_parameter": 0.47, "slope_cm-1_per_GPa": 4.3, "kinetic_energy_and_motion": "O 56%, Si 43%; stretches Si–O antisymmetrically"}, {"frequency_cm-1": 1006, "symmetry": "Bg", "allowed_in": "Raman", "gruneisen_parameter": 0.43, "slope_cm-1_per_GPa": 4.0, "kinetic_energy_and_motion": "O 53%, Si 47%; stretches Si–O antisymmetrically"}, {"frequency_cm-1": 1030, "symmetry": "Au", "allowed_in": "infrared", "gruneisen_parameter": 0.53, "slope_cm-1_per_GPa": 5.0, "kinetic_energy_and_motion": "O 59%, Si 41%; stretches Si–O antisymmetrically"}], "bulk_modulus_GPa": 109, "percent_change_of_axes_for_1_percent_of_volume": {"a": 0.27, "b": 0.4, "c": 0.44}}, "structure": {"cell": {"a": 6.561, "b": 6.658, "c": 12.551, "beta": 107.79}, "sites": [["Gd", "4e", 0.0284, 0.1084, 0.3624], ["Gd", "4e", 0.3483, 0.1783, 0.1545], ["Si", "4e", 0.2098, 0.5766, 0.3894], ["Si", "4e", 0.3967, 0.674, 0.085], ["O", "4e", 0.0033, 0.7217, 0.3328], ["O", "4e", 0.1619, 0.108, 0.9601], ["O", "4e", 0.2241, 0.0113, 0.5487], ["O", "4e", 0.2901, 0.6685, 0.6505], ["O", "4e", 0.2972, 0.5092, 0.2873], ["O", "4e", 0.3742, 0.0901, 0.341], ["O", "4e", 0.4074, 0.7167, 0.4683]], "relaxed_in": "r²SCAN", "starting_structure": "a measured one from the Crystallography Open Database"}, "ground_state": {"method": "r²SCAN", "program": "dft", "energy_above_hull_meV_per_atom": 12, "magnetic_order": "ferrimagnetic", "kind_of_order_is_decided_in_this_method": false}, "notes_on_the_results": {"notes": ["A separate calculation of its harmonic spectrum, by frozen waves, found no imaginary mode at its own wavevectors.", "The remaining notes are on the crystal's structure and ground state.", "The crystal lies 12 meV per atom above another structure of this formula, a measured one (COD 8103805) in space group P-1.", "The magnetic order is undecided, since the lowest states are too close to rank with confidence. Its opposed Gd moments are equal, as in an antiferromagnet, and it counts as ferrimagnetic only because no symmetry relates their sites."]}, "run_times": {"this_property": ["r²SCAN relaxation in a fixed cell, 7 runs (44 atoms, 72 k-points, spin-polarised): from 93 s (4 steps) to 3.4 min (6 steps) on 16 vCPUs (AMD EPYC), summing to 16 min.", "r²SCAN finite-difference Γ-point phonons with their ground state, 3 runs (44 atoms, 24 k-points, spin-polarised): 35 to 61 min each on 16 vCPUs (Intel Xeon), summing to 2.5 h.", "Together these used 45 vCPU-hours."]}}